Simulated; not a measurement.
{"formula": "K2BaHgBi2", "space_group": "Pmc2_1", "property": "plasma frequency and Fermi velocity", "method": {"name": "r²SCAN+rVV10", "program": "The DFT code and BoltzTraP2 26.3.1", "known_error": "In our tests on 28 metals, its plasma frequencies missed the measured ones by 13% in the median and were mostly too high, most of all in the magnets Fe and FeSn, at 1.7 and 2.6 times the measured."}, "caution": "Some of these results are doubtful; see the notes after them.", "structure": {"cell": {"a": 5.117, "b": 9.992, "c": 8.652}, "sites": [["K", "2a", 0, 0.1622, 0], ["K", "2b", 0.5, 0.0756, 0.328], ["Ba", "2a", 0, 0.4561, 0.3534], ["Hg", "2b", 0.5, 0.3218, 0.6995], ["Bi", "2a", 0, 0.177, 0.6066], ["Bi", "2b", 0.5, 0.3824, 0.0699]], "relaxed_in": "r²SCAN+rVV10", "starting_structure": "a calculated one, made by putting other elements into a structure from the Materials Project or the Crystallography Open Database and relaxing it with the learned potential PET-OMat"}, "values": {"plasma_frequency_eV": null, "rms_fermi_velocity_1e5_m_per_s": null, "resistivity_times_mean_free_path_1e-16_ohm_m2": null}, "ground_state": {"method": "r²SCAN+rVV10", "program": "dft", "energy_above_hull_meV_per_atom": 0, "magnetic_order": "none"}, "notes_on_the_results": {"notes": ["BoltzTraP2 interpolated the bands from 570 irreducible k-points. The sums over the Fermi surface are at 300 K, without spin–orbit coupling. The plasma frequency is Drude's, unscreened. All electrons are taken to have one mean free path λ, which isn't calculated. Correlations that make electrons heavier are left out. The figures below failed a check, so they are only a guide, and aren't given as values.", "The plasma frequency is 0.38 eV along a, 0.26 along c and 0.17 along b, with a root mean square of 0.28. The root-mean-square velocity is 2.94 × 10⁵ m/s. On their own k-mesh, these sums have 0.013 states per eV and atom at the Fermi level.", "The resistivity times λ is 1100 × 10⁻¹⁶ Ω m² along a, 2400 along c and 7400 along b, with a harmonic mean of 2100. A product of over 999 isn't given as a value, since it is only rough, and the k-mesh's noise can make it far too low.", "With under 0.02 states per eV and atom at the Fermi level the sums are unsure, since the k-meshes may miss or misjudge such small pockets of carriers. The valence and conduction bands overlap by next to nothing, if at all, so the number of carriers depends strongly on the temperature.", "A plasma frequency under 0.2 eV may be mostly the k-mesh's noise.", "The remaining notes are on the crystal's structure and ground state.", "The ground state's bands, in r²SCAN+rVV10, touch or overlap only slightly, and that functional can close a real gap."]}, "run_times": {"this_property": ["r²SCAN+rVV10 single point with band energies, 7 runs (12 atoms, 108 k-points): from 18 s (bands at 40 k-points) to 77 s (bands at 570 k-points) on 16 vCPUs (AMD EPYC), summing to 5.1 min.", "BoltzTraP2, band interpolation and Boltzmann transport, 4 runs (12 atoms, 5 bands): from 2 s (40 irreducible k-points) to 3 s (570 irreducible k-points) on 4 vCPUs (AMD EPYC), summing to 10 s.", "Together these used 82 vCPU-minutes."]}}